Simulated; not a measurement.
{"formula": "Y2Ir3Cu", "space_group": "R-3m", "property": "relaxed structure and formation energy", "method": {"name": "r²SCAN", "program": "dft", "known_error": "On alloys and other crystals with few anions or none in our tests, it missed measured formation enthalpies by 0.05 eV per atom and volumes by 1.5% on average. Its competing phases and elements may have used any of our builds. Put on one zero, their energies agreed within 0.13 meV per atom in nine of ten, but about one magnetic run in fifty ended in another state."}, "notes": ["A learned potential took the relaxation's first steps, and DFT finished it. No distortion of lower symmetry was looked for, except any that an order of spins or orbitals brings, so the crystal may be unstable against one.", "The values with spin–orbit coupling rest on a further run, with no atom moved. All the others leave it out.", "The hull is built from a list of measured and predicted phases of these elements, in the same method. Most of those were relaxed by a learned potential and then loosely by DFT, which in a few left the potential's cell as it was.", "In our tests the cohesive energies of 22 transition metals missed by 0.4 eV per atom on average, and a compound carries its elements' errors in proportion.", "The states at the Fermi level are averaged over about 0.1 eV.", "The formation energy is relative to hcp Y (ferromagnetic in r²SCAN, unlike the real metal; the moments lower that metal by about 40 meV per Y atom), fcc Ir and fcc Cu.", "Our list of phases has no other structure of this formula, so none was compared."], "values": {"formation_energy_eV_per_atom": -0.719, "energy_above_hull_meV_per_atom": 18, "cohesive_energy_eV_per_atom": 6.3, "band_gap_eV": 0.0, "states_at_fermi_level_per_eV_per_atom": 0.7, "unenhanced_sommerfeld_coefficient_mJ_per_K2_per_mol_of_atoms": 1.66, "density_g_per_cm3": 13.04, "volume_Å3_per_atom": 17.36, "magnetic_order": "none", "formation_energy_with_spin_orbit_eV_per_atom": -0.724, "band_gap_with_spin_orbit_eV": 0.0, "states_at_fermi_level_with_spin_orbit_per_eV_per_atom": 0.76, "dimensions_of_bonding": 3, "is_polar": false, "nearest_neighbours_Å": {"Ir–Cu": 2.58, "Y–Ir": 3.0}, "neighbours": {"Y": "9 Ir (3 at 3.00 and 6 at 3.12 Å), 4 Y (1 at 3.11 and 3 at 3.28 Å) and 3 Cu at 3.16 Å", "Ir": "2 Cu at 2.58 Å, 4 Ir at 2.70 Å and 6 Y (2 at 3.00 and 4 at 3.12 Å) [icosahedron]", "Cu": "6 Ir at 2.58 Å and 6 Y at 3.16 Å [icosahedron]"}, "lowest_mixture_of_other_formulas": [{"formula": "YIr2", "space_group": "Fd-3m", "share_of_atoms": 0.5, "formation_energy_eV_per_atom": -0.872, "structure_is_from": "the Materials Project"}, {"formula": "YIrCu", "space_group": "Imma", "share_of_atoms": 0.5, "formation_energy_eV_per_atom": -0.601, "structure_is_from": "Alexandria"}], "energy_above_that_mixture_meV_per_atom": 18}, "structure": {"cell": {"a": 5.405, "c": 12.353}, "sites": [["Y", "6c", 0, 0, 0.3741], ["Ir", "9d", 0.5, 0, 0.5], ["Cu", "3a", 0, 0, 0]], "relaxed_in": "r²SCAN", "before_relaxation": {"source": "a calculated one from the Alexandria database", "space_group": "R-3m", "cell": {"a": 5.439, "c": 12.49}, "sites": [["Y", "6c", 0, 0, 0.3742], ["Ir", "9d", 0.5, 0, 0.5], ["Cu", "3a", 0, 0, 0]]}}, "notes_on_the_results": {"notes": ["No lower state came from starting with parallel or opposed spins."]}, "run_times": {"relaxation_and_ground_state": ["The learned potential PET-MAD, first guess at the structure, which DFT may not use (6 atoms): 12 s on 4 vCPUs (AMD EPYC).", "r²SCAN single point, 15 runs: from 6 s (6 atoms, 7×7×7 k-mesh, light settings) to 25 s (6 atoms, 7×7×7 k-mesh, spin-polarised, light settings) on 4 vCPUs (AMD EPYC), summing to 3.4 min.", "r²SCAN single point, 3 runs (12 atoms, spin-polarised, light settings): from 13 s (200 k-points) to 21 s (216 k-points) on 16 vCPUs (AMD EPYC), summing to 53 s.", "r²SCAN relaxation (6 atoms, 7×7×7 k-mesh, 4 steps): 12 s on 4 vCPUs (AMD EPYC).", "r²SCAN single point with band energies (6 atoms, 484 k-points, bands at 247 k-points): 18 s on 4 vCPUs (AMD EPYC).", "r²SCAN single point with density of states (6 atoms, 243 k-points, 1,944-point k-mesh for the density of states): 14 s on 4 vCPUs (AMD EPYC).", "r²SCAN+SOC single point with density of states (6 atoms, 243 k-points, 1,944-point k-mesh for the density of states): 15 s on 16 vCPUs (AMD EPYC).", "Together these used 36 vCPU-minutes."]}}